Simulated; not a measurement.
{"formula": "Sc3TeSe", "space_group": "P2_1/m", "property": "band gap", "method": {"name": "HSE06, without phonons or spin–orbit coupling", "program": "dft", "known_error": "In our tests HSE06 left no gap in two magnets that are measured to have one of about 1 eV or more."}, "notes": ["The calculation keeps the crystal's symmetry, so it could miss a gap that needs orbitals or charges to order, or atoms to pair."], "caution": "The crystal's structure or ground state is in some doubt; see the notes after the results.", "structure": {"cell": {"a": 6.432, "b": 3.93, "c": 8.971, "beta": 95.42}, "sites": [["Sc", "2e", 0.0225, 0.25, 0.1726], ["Sc", "2e", 0.5227, 0.25, 0.1757], ["Sc", "2e", 0.6921, 0.25, 0.5806], ["Te", "2e", 0.2049, 0.25, 0.6563], ["Se", "2e", 0.7383, 0.25, 0.9285]], "relaxed_in": "r²SCAN", "starting_structure": "a calculated one from the Alexandria database"}, "values": {"band_gap_eV": 0.0, "sizes_of_the_largest_moments_within_atomic_spheres_μB": {"Sc": 0.36}}, "ground_state": {"method": "r²SCAN", "program": "dft", "energy_above_hull_meV_per_atom": 90, "band_gap_eV": 0.0, "band_gap_with_spin_orbit_eV": 0.0, "magnetic_order": "antiferromagnetic"}, "notes_on_the_results": {"notes": ["The remaining notes are on the crystal's structure and ground state.", "Only some starts reach its moments, and DFT often gives such a metal moments that the real one lacks, so this one's may not be real.", "In its magnetic order, a distortion shifts atoms by up to 0.01 Å, which is averaged out in the structure that is given."]}, "run_times": {"this_property": ["HSE06 single point with band energies (20 atoms, 40 k-points, bands at 13 k-points, spin-polarised): 72 min on 32 vCPUs (AMD EPYC)."]}}